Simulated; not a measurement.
{"formula": "Ag2CdSiS4", "space_group": "Pmn2_1", "property": "point defect", "of": {"defect": "In on Cd's site"}, "method": {"name": "HSE06 supercell at one k-point, with the atoms held where r²SCAN left them after a search in PBEsol, and corrected for its size", "program": "VASP 6.6.1, with our DFT code for the band gap and the permittivities, and pydefect 0.10.1 for the correction", "known_error": "Twenty donors' levels were 0.13 eV from measured ones on average, but the eight deeper than 0.1 eV were 0.3 off and the worst 1.2."}, "notes": ["Charges from +1 to −1 were calculated, in a supercell of 48 atoms whose images lie 9.7 Å apart. There, at one mean-value k-point, away from Γ, VASP relaxed eight defect structures with PBEsol, and then, with r²SCAN, the best at each charge that the defect held. A relaxation stops, often at its first step in the second functional, once it is predicted to gain under 4 meV more in the first or 8 meV in the second, and that gain is counted. One that runs out of steps may have up to 50 meV left. The size correction (after Kumagai and Oba) uses a static permittivity of 8.1 to 9.3 by axis.", "Only the nearest neighbours are listed, so longer bonds may be left out.", "The remaining notes are on the crystal's structure and ground state.", "r²SCAN puts Cu's and Ag's filled d levels too high, so such a compound's gap is typically 0.6 to 1.1 eV too narrow, and can close."], "caution": "Some of these results are doubtful; see the notes after them.", "structure": {"cell": {"a": 7.649, "b": 7.043, "c": 6.607}, "sites": [["Ag", "4b", 0.2397, 0.1732, 0], ["Cd", "2a", 0, 0.3631, 0.4813], ["Si", "2a", 0, 0.6766, 0.9833], ["S", "2a", 0, 0.3945, 0.8677], ["S", "2a", 0, 0.6814, 0.3056], ["S", "4b", 0.2263, 0.828, 0.8799]], "relaxed_in": "r²SCAN", "starting_structure": "a calculated one from the Materials Cloud three-dimensional crystals database, as copied in the data set Massive Atomic Diversity"}, "values": {"host_band_gap_eV": 2.2, "stable_charges": [1, -1], "further_charges_may_be_stable": true, "transition_levels": [{"charges": "+1/-1", "above_valence_band_eV": 1.79, "below_conduction_band_eV": 0.41}]}, "ground_state": {"method": "r²SCAN", "program": "our DFT code", "energy_above_hull_meV_per_atom": 0, "magnetic_order": "none"}, "notes_on_the_results": {"notes": ["VASP then ran HSE06 on four of the defect's structures and on the perfect cell, with the atoms held. Those are the states that were stable in r²SCAN or might become so, and the hybrid hasn't tested any other charge. The valence-band top is the perfect cell's highest level, moved by r²SCAN's step from its k-point to the true top, and the gap of 2.2 eV is HSE06's by our DFT code.", "As the Fermi level rises through the gap, the defect's charge goes from +1 to −1. (+1/−1) lies 1.79 eV above the valence-band top and 0.41 eV below the conduction-band bottom. It takes more than one electron at once, but there the charge 0 lies 0.04 eV higher, so near that a negative U isn't shown.", "Counting from the valence-band top, the study from r²SCAN's energies, in the same gap, has (+1/0) at 1.54 eV; (0/−1) unsettled at 1.89 eV. That study's energy at a charge of 0 isn't plain r²SCAN's, whose self-interaction tends to spread a carrier. The trapped electron's energy is taken from its orbital, as calculated in the same structure without that carrier. Not all of that study's levels are settled.", "At a charge of +1, it has 4 S at 2.46 to 2.52 Å, where Cd had 4 S at 2.53 to 2.58 Å. At a charge of −1, it has 4 S at 2.95 to 2.99 Å and 1 Ag at 3.36 Å, where Cd had 4 S at 2.53 to 2.58 Å, and lies 0.3 Å off the site.", "With self-interaction taken out, the study in r²SCAN traps an electron 0.67 eV from the conduction-band bottom, at a charge of 0. Methods can differ by half an eV or more on such a carrier, even on one structure."]}, "run_times": {"this_property": ["Our DFT code, r²SCAN single point (16 atoms, 36 k-points): 16 s on 4 vCPUs (AMD EPYC).", "Our DFT code, HSE06 single point (16 atoms, 36 k-points): 73 s on 16 vCPUs (AMD EPYC).", "Our DFT code, r²SCAN single point with band energies (16 atoms, 54 k-points, bands at 4 k-points): 20 s on 4 vCPUs (AMD EPYC).", "Our DFT code, r²SCAN DFPT Γ-point phonons, permittivity and Born charges with their ground state (16 atoms, 48 k-points, further k-points of its own for the field's response): 98 s on 16 vCPUs (AMD EPYC).", "pydefect, finite-size charge corrections, 17 runs: 2 to 3 s each on 4 vCPUs, summing to 40 s.", "Its runs, timed or not, include those on the perfect crystal, and the semilocal search for the defect's structures."]}}